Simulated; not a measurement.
{"conductor": "CoAl (CsCl type)", "space_group": "Pm-3m (221)", "shape": "a free-standing wire along [111]", "atoms_in_the_bare_cut's_repeat": "Al37Co37", "nominal_diameter_nm_at_PBEsol's_lattice": 1.47, "series": ["The wires of CoAl (CsCl type) along [111]"], "about": "The ballistic conductance counts the channels that are open along the current, with the atoms at rest. It's the most that this perfect periodic structure could pass, with ideal contacts, and isn't a resistivity: a real line conducts far less once it's longer than a mean free path, and roughness can scatter its surface's states most.", "method": "Plane-wave PAW DFT in VASP, in PBEsol, r²SCAN and RPBE, at 450 eV, with the datasets Al and Co, about 11 Å of vacuum and no dipole correction. The structure is PBEsol's, and in r²SCAN and RPBE it's scaled evenly to that method's own bulk volume, without being relaxed again. The self-consistent run, which gives the work function, has a Gaussian smearing of 0.06 eV, and k-points that span 60 Å or more. In its fixed potential we took the bands and their slopes at 13 k-points in PBEsol. Our own script then continued each level linearly across its cell of that mesh, found the chemical potential at 300 K, and averaged the number of open channels over the electrons' energies. The bulk's values are calculated likewise, along the same direction. The nominal diameter and cross-section are those of a cylinder that holds the conductor's atoms at the bulk's mean volume for an atom. The excess energy is at 0 K, over as much of the bulk crystal as its atoms make. 1 fΩ m² is 10⁻¹⁵ Ω m², and one quantum is 77.5 µS.", "structure_found_by": "Of the round cuts of about this diameter through the crystal, we took the one that breaks the fewest bonds for its girth and keeps near the formula, by a count of bonds and not by DFT. It keeps PBEsol's bulk lattice along its axis, in the shortest repeat. PBEsol relaxed all its atoms, both as cut and from a shaken start with no symmetry. The shaken one ended no lower, to within 18 meV, so PBEsol then relaxed the other. Longer repeats and other packings weren't searched, so it needn't be the lowest form, and a real wire might reconstruct or break up. PBEsol's relaxation has 0.1 eV of smearing, and k-points that span 40 Å or more. With those it also tried a start with parallel moments and one with mixed signs. The cell is 0.225 eV lower with moments, so it was relaxed again with them, and the other methods start from those. Each method's final run also started from larger moments, whose state is taken, with no further relaxation, if it's over 3 meV lower. Another magnetic order may be lower still.", "tests": "Our sums gave free electrons' exact conductance within 1% in one, two and three dimensions, but they can miscount at a node or a small gap, usually upwards, unless the mesh there is very fine. Several metals' bulk conductances are within about 1% of those that a second code, our DFT code, gave by another method, and CoSi's and CuAl2's within 3%. A finer mesh moved most tested bulks' by at most about 1%. In six wires, of Cu, Ru, Mo, NiAl, CoSi and NbAs, a cutoff of 600 eV, 5 Å more vacuum or denser k-points in the self-consistent run moved r²SCAN's conductance by at most 1.3%, its excess energy by 0.2% and its work function by 0.09 eV (2%). Two other settings matter more. ", "lab_check": "The conductance hasn't been checked against measurements. The work functions missed our check, on 24 clean faces of ten elements, in films of 1.5 nm or more, against Derry, Kern and Worth's recommended values (as arXiv:1902.07811 quotes them). On average r²SCAN's were 0.28 eV (5.9%) off, PBEsol's 0.20 eV (4.2%) and RPBE's 0.41 eV (8.7%), mostly too low, where our mark was 5%. Their changes between faces were 38 to 43% off, against a mark of 35%, though about 89% had the right sign.", "doubts": ["Some of these results are doubtful; see the notes after them."], "results": {"PBEsol": {"ballistic_conductance_along": {"[111]": {"in_quanta_of_2e2_over_h": 8.53, "per_area_of_the_cross_section_per_fOhm_m2": 0.388, "the_bulk's_per_fOhm_m2": 0.439, "over_the_bulk's": 0.884, "percent_in_the_up_spin": 36, "conductivity_over_the_bulk's_if_all_states_had_one_lifetime": 0.377}}, "density_of_states_at_the_chemical_potential_per_eV_and_atom_of_the_conductor": 0.519, "the_bulk's_density_of_states": 0.343, "work_function_eV": 4.75, "excess_energy_eV_per_atom": 0.516, "excess_energy_per_nominal_surface_J_m2": 2.71, "moments_in_the_atoms'_spheres_muB": {"least": -0.03, "most": 0.47, "sum": 7.77}}, "r²SCAN": {"lengths_scaled_by": 0.9994, "ballistic_conductance_along": {"[111]": {"in_quanta_of_2e2_over_h": 10.4, "per_area_of_the_cross_section_per_fOhm_m2": 0.475, "the_bulk's_per_fOhm_m2": 0.379, "over_the_bulk's": 1.25, "percent_in_the_up_spin": 52, "conductivity_over_the_bulk's_if_all_states_had_one_lifetime": 0.877}}, "density_of_states_at_the_chemical_potential_per_eV_and_atom_of_the_conductor": 0.291, "the_bulk's_density_of_states": 0.299, "work_function_eV": 4.73, "excess_energy_eV_per_atom": 0.492, "excess_energy_per_nominal_surface_J_m2": 2.58, "moments_in_the_atoms'_spheres_muB": {"least": -0.3, "most": 1.26, "sum": 19.2}}, "RPBE": {"lengths_scaled_by": 1.0172, "ballistic_conductance_along": {"[111]": {"in_quanta_of_2e2_over_h": 11.6, "per_area_of_the_cross_section_per_fOhm_m2": 0.51, "the_bulk's_per_fOhm_m2": 0.421, "over_the_bulk's": 1.21, "percent_in_the_up_spin": 46, "conductivity_over_the_bulk's_if_all_states_had_one_lifetime": 0.524}}, "density_of_states_at_the_chemical_potential_per_eV_and_atom_of_the_conductor": 0.746, "the_bulk's_density_of_states": 0.374, "work_function_eV": 4.55, "excess_energy_eV_per_atom": 0.434, "excess_energy_per_nominal_surface_J_m2": 2.2, "moments_in_the_atoms'_spheres_muB": {"least": -0.04, "most": 0.77, "sum": 12.98}}}, "agreement_on_the_conductance_per_area": {"[111]": {"range_across_methods_as_percent_of_their_mean": 27, "it_is": "above the bulk's in some methods, and below it in others"}}, "inside_the_wire": {"about": "In PBEsol. The shares of the conductance along [111] weigh each state by its projections on the atoms' spheres, which favour d orbitals.", "a_bond_joins_atoms_of_the_ideal_cut_within_A": 2.93, "percent_of_the_bulk's_bonds_lost": 16, "mean_change_in_a_bond's_length_percent": -0.6, "widest_distance_across_between_nuclei_A": 13.7, "percent_of_atoms_that_lost_a_bond": 49, "percent_of_the_conductance_on_those": 65}, "structure_in_PBEsol": {"repeat_A": [[4.8899, 0.0, 0.0]], "currents'_directions": {"[111]": [1.0, 0.0, 0.0]}, "atoms_A": [["Co", 0.0, 6.2, 10.739], ["Al", 2.445, 6.2, 10.739], ["Al", 4.083, 5.055, 12.722], ["Al", 4.083, 5.055, 8.756], ["Co", 3.249, 7.335, 12.705], ["Co", 1.641, 8.47, 10.739], ["Co", 1.641, 5.065, 12.704], ["Co", 3.249, 7.335, 8.773], ["Co", 3.249, 3.93, 10.739], ["Co", 1.641, 5.065, 8.773], ["Al", 0.807, 7.345, 12.722], ["Al", 4.083, 8.49, 10.739], ["Al", 0.807, 7.345, 8.756], ["Al", 0.807, 3.91, 10.739], ["Al", 2.445, 6.2, 14.714], ["Al", 2.445, 2.757, 8.751], ["Co", 0.0, 9.63, 12.719], ["Co", 0.0, 6.2, 14.7], ["Co", 0.0, 6.2, 6.778], ["Co", 0.0, 2.77, 8.758], ["Al", 2.445, 9.643, 12.726], ["Al", 2.445, 2.757, 12.726], ["Al", 2.445, 6.2, 6.764], ["Co", 0.0, 9.631, 8.758], ["Co", 0.0, 2.77, 12.719], ["Al", 2.445, 9.643, 8.751], ["Al", 4.048, 8.465, 14.662], ["Co", 1.594, 8.473, 14.675], ["Co", 3.296, 10.745, 10.739], ["Co", 3.296, 3.927, 14.675], ["Co", 1.594, 8.473, 6.803], ["Co", 1.594, 1.655, 10.739], ["Co", 3.296, 3.928, 6.803], ["Al", 0.842, 10.73, 10.739], ["Al", 0.842, 3.935, 14.662], ["Al", 4.048, 8.465, 6.815], ["Al", 4.048, 1.67, 10.739], ["Al", 0.842, 3.935, 6.815], ["Co", 3.262, 10.723, 14.68], ["Co", 1.628, 11.875, 12.685], ["Co", 1.628, 11.875, 8.792], ["Co", 3.262, 0.525, 12.685], ["Co", 3.262, 0.525, 8.792], ["Co", 1.628, 1.677, 6.797], ["Al", 0.824, 10.889, 14.742], ["Al", 0.824, 7.322, 16.801], ["Al", 0.824, 10.889, 6.736], ["Al", 0.824, 7.322, 4.676], ["Al", 0.824, 0.389, 12.799], ["Al", 0.824, 0.389, 8.679], ["Co", 3.262, 7.352, 16.627], ["Co", 1.628, 5.048, 16.627], ["Co", 3.262, 10.723, 6.797], ["Co", 1.628, 1.677, 14.68], ["Co", 3.262, 7.352, 4.851], ["Co", 1.628, 5.048, 4.851], ["Al", 4.066, 5.078, 16.801], ["Al", 4.066, 5.078, 4.676], ["Al", 4.066, 1.511, 6.736], ["Al", 4.066, 12.011, 12.798], ["Al", 4.066, 12.011, 8.679], ["Al", 4.066, 1.511, 14.742], ["Al", 2.39, 9.627, 16.674], ["Co", -0.078, 9.549, 16.54], ["Co", 0.078, 12.899, 10.739], ["Co", -0.078, -0.499, 10.739], ["Co", 0.078, 2.851, 4.938], ["Al", 2.39, 9.627, 4.803], ["Al", 2.39, -0.653, 10.739], ["Al", 2.5, 2.773, 4.803], ["Co", 0.078, 2.851, 16.54], ["Co", -0.078, 9.549, 4.938], ["Al", 2.5, 13.053, 10.739], ["Al", 2.5, 2.773, 16.674]], "their_moments_muB": [-0.02, 0.0, 0.0, 0.0, 0.03, 0.03, 0.03, 0.03, 0.03, 0.03, 0.0, 0.0, 0.0, 0.0, 0.0, 0.0, 0.08, 0.08, 0.08, 0.08, 0.0, 0.0, 0.0, 0.08, 0.08, 0.0, -0.01, 0.07, 0.07, 0.07, 0.07, 0.07, 0.07, -0.01, -0.01, -0.01, -0.01, -0.01, 0.34, 0.34, 0.34, 0.34, 0.35, 0.34, -0.01, -0.01, -0.01, -0.01, -0.01, -0.01, 0.34, 0.34, 0.34, 0.34, 0.34, 0.34, -0.01, -0.01, -0.01, -0.01, -0.01, -0.01, -0.01, 0.51, 0.5, 0.51, 0.5, -0.01, -0.01, -0.01, 0.51, 0.51, -0.01, -0.01]}, "notes_on_the_results": {"doubts": ["The methods differ by over half on the largest moment, which is part of their spread."]}, "run_times": ["PBEsol relaxation of a bulk crystal, in VASP (2 atoms): 5 s on 16 vCPUs (AMD EPYC).", "PBEsol bands of a bulk crystal, in VASP (2 atoms): 82 s on 16 vCPUs (AMD EPYC).", "r²SCAN relaxation of a bulk crystal, in VASP, 2 runs (2 atoms): 16 to 30 s each on 16 vCPUs (AMD EPYC).", "r²SCAN bands of a bulk crystal, in VASP (2 atoms): 194 s on 16 vCPUs (AMD EPYC).", "RPBE relaxation of a bulk crystal, in VASP, 2 runs (2 atoms): 6 to 12 s each on 16 vCPUs (AMD EPYC).", "RPBE bands of a bulk crystal, in VASP (2 atoms): 70 s on 16 vCPUs (AMD EPYC).", "PBEsol relaxation of a wire, in VASP, 4 runs (74 atoms): 1,203 to 3,697 s each on 32 vCPUs (AMD EPYC).", "PBEsol single point of a wire, in VASP, 3 runs (74 atoms): 2,469 to 3,286 s each on 32 vCPUs (AMD EPYC).", "PBEsol bands of a wire, in VASP (74 atoms): 7,433 s on 32 vCPUs (AMD EPYC).", "PBEsol single point of a bulk crystal, in VASP (2 atoms): 15 s on 16 vCPUs (Intel Xeon).", "r²SCAN bands of a wire, in VASP (74 atoms): 40,952 s on 32 vCPUs (AMD EPYC).", "r²SCAN single point of a wire, in VASP (74 atoms): 4,772 s on 32 vCPUs (AMD EPYC).", "r²SCAN single point of a bulk crystal, in VASP (2 atoms): 38 s on 16 vCPUs (Intel Xeon).", "RPBE bands of a wire, in VASP (74 atoms): 7,572 s on 32 vCPUs (AMD EPYC).", "RPBE single point of a wire, in VASP (74 atoms): 4,520 s on 32 vCPUs (AMD EPYC).", "RPBE single point of a bulk crystal, in VASP (2 atoms): 17 s on 16 vCPUs (AMD EPYC)."]}